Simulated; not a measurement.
{"series": "Guests as interstitials at the Σ5 (310)[001] symmetric tilt boundary of RhAl (CsCl type)", "what_changes": "the guest", "about": "These values are gathered from the members' own records, and the series may have further members that aren't given here. A pair of members is compared in the methods that have both. The methods disagree on it if two put it in opposite orders, each by more than any stated margin, and it's otherwise too close to tell if one is within that margin. Signs are counted likewise. A percentage is null where the mean size is within the margin. Agreement between methods doesn't show that they're right.", "quantities": [{"quantity": "segregation energy, in eV: the guest's lowest form at the boundary less its lowest in the bulk, so negative where it's bound", "methods_and_checks": [{"for": ["H as an interstitial", "C as an interstitial", "N as an interstitial"], "about": "r²SCAN relaxations, from a learned potential's search, with the other methods as single points on those structures, scaled to their own lattices. They're at 0 K, with one guest in a small periodic cell. A guest is kept to its named sort of site, in the bulk too, though it may prefer another. In our tests on 6 cases in conducting compounds, twice the area moved the lowest segregation energy by 0.03 eV on average (3% of the mean size, and at most 0.05 eV), and the change in the work of separation by 0.02 eV on average (2% of the mean size, and at most 0.03 eV). Harder searches on other potentials found a form over 0.05 eV lower, in the bulk or at the boundary, in 1 of 20 random cases, and on the faces in 1 of 20. The wider cells were of NiAl, RuAl and TiN, the searches were in those, ZrN and TaN, and neither had a silicide or an antisite. An added guest in a conducting compound has many forms. Too few measurements could be compared to pass or fail our segregation energies in conducting compounds. Against the only one, a loosely measured free energy in NiAl, r²SCAN bound the guest too strongly, by 438% of the measured size."}, {"for": ["B as an interstitial", "O as an interstitial", "F as an interstitial"], "about": "r²SCAN relaxations, from a learned potential's search, with the other methods as single points on those structures, scaled to their own lattices. They're at 0 K, with one guest in a small periodic cell. A guest is kept to its named sort of site, in the bulk too, though it may prefer another. In our tests on 6 cases in conducting compounds, twice the area moved the lowest segregation energy by 0.03 eV on average (3% of the mean size, and at most 0.05 eV), and the change in the work of separation by 0.02 eV on average (2% of the mean size, and at most 0.03 eV). Harder searches on other potentials found a form over 0.05 eV lower, in the bulk or at the boundary, in 1 of 20 random cases, and on the faces in 1 of 20. The wider cells were of NiAl, RuAl and TiN, the searches were in those, ZrN and TaN, and neither had a silicide or an antisite. An added guest in a conducting compound has many forms. The perfect crystal's energy, from which a segregation energy counts, is corrected to a cell of 432 sites, by r²SCAN's change there, in every method. Too few measurements could be compared to pass or fail our segregation energies in conducting compounds. Against the only one, a loosely measured free energy in NiAl, r²SCAN bound the guest too strongly, by 438% of the measured size."}], "members": [{"member": "H as an interstitial", "r²SCAN": -1.47, "PBEsol": -1.42, "RPBE": -1.3}, {"member": "B as an interstitial", "r²SCAN": -4.55, "PBEsol": -4.56, "RPBE": -4.0}, {"member": "C as an interstitial", "r²SCAN": -2.97, "PBEsol": -2.86, "RPBE": -2.52}, {"member": "N as an interstitial", "r²SCAN": -2.75, "PBEsol": -2.61, "RPBE": -2.44}, {"member": "O as an interstitial", "r²SCAN": -2.87, "PBEsol": -2.74, "RPBE": -2.56}, {"member": "F as an interstitial", "r²SCAN": -3.09, "PBEsol": -3.04, "RPBE": -2.82}], "agreement": {"margin": 0.05, "all methods": {"on_each_member's_sign": {"agree": 6, "disagree": 0}, "on_each_pair's_order": {"agree": 14, "disagree": 0, "too_close_to_tell": 1}}, "PBEsol against r²SCAN": {"on_each_member's_sign": {"agree": 6, "disagree": 0}, "on_each_pair's_order": {"agree": 15, "disagree": 0}, "mean_difference": 0.0783, "mean_absolute_difference_as_percent_of_the_mean_size": 2.8, "mean_absolute_difference_in_changes_between_members_as_percent_of_their_mean_size": 6.4}, "RPBE against r²SCAN": {"on_each_member's_sign": {"agree": 6, "disagree": 0}, "on_each_pair's_order": {"agree": 14, "disagree": 0, "too_close_to_tell": 1}, "mean_difference": 0.343, "mean_absolute_difference_as_percent_of_the_mean_size": 11.6, "mean_absolute_difference_in_changes_between_members_as_percent_of_their_mean_size": 14.8}}}, {"quantity": "change in the ideal work of separation, in eV for each guest, when the boundary is parted into two free faces, with the guest in its lowest form on or just under either face", "methods_and_checks": ["r²SCAN relaxations, from a learned potential's search, with the other methods as single points on those structures, scaled to their own lattices. They're at 0 K, with one guest in a small periodic cell. A guest is kept to its named sort of site, in the bulk too, though it may prefer another. In our tests on 6 cases in conducting compounds, twice the area moved the lowest segregation energy by 0.03 eV on average (3% of the mean size, and at most 0.05 eV), and the change in the work of separation by 0.02 eV on average (2% of the mean size, and at most 0.03 eV). Harder searches on other potentials found a form over 0.05 eV lower, in the bulk or at the boundary, in 1 of 20 random cases, and on the faces in 1 of 20. The wider cells were of NiAl, RuAl and TiN, the searches were in those, ZrN and TaN, and neither had a silicide or an antisite. An added guest in a conducting compound has many forms. Too few measurements could be compared to pass or fail our changes to cohesion in conducting compounds. r²SCAN had the right sign for 0 of 2 guests that mechanical tests find to strengthen NiAl's boundaries, or for 2 of 2 with the guest left where the cut finds it. No other compound was checked."], "members": [{"member": "H as an interstitial", "r²SCAN": -0.67, "PBEsol": -0.65, "RPBE": -0.66}, {"member": "B as an interstitial", "r²SCAN": -0.2, "PBEsol": -0.11, "RPBE": -0.07}, {"member": "C as an interstitial", "r²SCAN": -0.4, "PBEsol": -0.52, "RPBE": -0.41}, {"member": "N as an interstitial", "r²SCAN": -0.4, "PBEsol": -0.3, "RPBE": -0.46}, {"member": "O as an interstitial", "r²SCAN": -0.91, "PBEsol": -0.95, "RPBE": -1.09}, {"member": "F as an interstitial", "r²SCAN": -2.24, "PBEsol": -2.26, "RPBE": -2.48}], "agreement": {"margin": 0.05, "all methods": {"on_each_member's_sign": {"agree": 6, "disagree": 0}, "on_each_pair's_order": {"agree": 14, "disagree": 0, "too_close_to_tell": 1}}, "PBEsol against r²SCAN": {"on_each_member's_sign": {"agree": 6, "disagree": 0}, "on_each_pair's_order": {"agree": 14, "disagree": 0, "too_close_to_tell": 1}, "mean_difference": 0.005, "mean_absolute_difference_as_percent_of_the_mean_size": 8.1, "mean_absolute_difference_in_changes_between_members_as_percent_of_their_mean_size": 12.7}, "RPBE against r²SCAN": {"on_each_member's_sign": {"agree": 6, "disagree": 0}, "on_each_pair's_order": {"agree": 14, "disagree": 0, "too_close_to_tell": 1}, "mean_difference": -0.0583, "mean_absolute_difference_as_percent_of_the_mean_size": 13.1, "mean_absolute_difference_in_changes_between_members_as_percent_of_their_mean_size": 20.6}}}]}